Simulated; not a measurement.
{"formula": "K2TlAlO4", "space_group": "I-4", "property": "electric field gradients and quadrupole couplings", "method": {"name": "r²SCAN", "program": "dft", "known_error": "In our tests on 74 crystals, 83 quadrupole couplings of various elements lay typically 10% from the measured ones, and within 25% four times in five, though small ones can be far off."}, "notes": ["The gradients are for atoms at rest. Vzz is the tensor's principal value of largest size. A coupling is the size of eQVzz/h, for the isotope's tabulated quadrupole moment Q (Stone, IAEA, INDC(NDS)-0833, 2021). A site's number counts its element's sites in the structure's order.", "Spin–orbit coupling is left out, which can move the gradients at and beside Tl. In our tests it moved some heavy elements' by next to nothing, and Bi's in Bi₂Se₃ by over half.", "We haven't compared a gradient at Tl with measurement, so the known error doesn't cover it.", "The remaining notes are on the crystal's structure and ground state.", "The gap in r²SCAN is typically 20 to 30% too narrow, by our tests."], "values": {"sites": {"K1": {"Vzz_1e21_V_per_m2": 3.12, "asymmetry": 0.0, "isotope": "39K", "quadrupole_coupling_size_MHz": 4.55, "highest_NQR_line_MHz": 2.28}, "K2": {"Vzz_1e21_V_per_m2": 1.63, "asymmetry": 0.0, "isotope": "39K", "quadrupole_coupling_size_MHz": 2.37, "highest_NQR_line_MHz": 1.19}, "Tl": {"Vzz_1e21_V_per_m2": 16.9, "asymmetry": 0.0}, "Al": {"Vzz_1e21_V_per_m2": 1.42, "asymmetry": 0.0, "Vzz_axis": "along c", "isotope": "27Al", "quadrupole_coupling_size_MHz": 5.05, "highest_NQR_line_MHz": 1.51}, "O": {"Vzz_1e21_V_per_m2": 8.47, "asymmetry": 0.19, "isotope": "17O", "quadrupole_coupling_size_MHz": 5.24, "highest_NQR_line_MHz": 1.56}}}, "structure": {"cell": {"a": 5.856, "c": 7.684}, "sites": [["K", "2a", 0, 0, 0], ["K", "2c", 0, 0.5, 0.25], ["Tl", "2b", 0, 0, 0.5], ["Al", "2d", 0, 0.5, 0.75], ["O", "8g", 0.1489, 0.2851, 0.6333]], "relaxed_in": "r²SCAN", "starting_structure": "a calculated one from the Alexandria database"}, "ground_state": {"method": "r²SCAN", "program": "dft", "energy_above_hull_meV_per_atom": 75, "magnetic_order": "none"}, "notes_on_the_results": {"notes": ["By Löwdin's projections, Al's p orbital along the axis of Vzz holds 0.44 electrons, and the two across it 0.43 each on average. These counts move charge from anions to cations, so they compare only between sites with like neighbours, and to about 0.03 electron. In our tests an imbalance of under 0.2 electron followed the gradient poorly."]}, "run_times": {"this_property": ["r²SCAN single point with electric field gradients (8 atoms, 7×7×7 k-mesh): 11 s on 4 vCPUs (Intel Xeon).", "r²SCAN single point (8 atoms, 7×7×7 k-mesh): 20 s on 4 vCPUs (Intel Xeon).", "Together these used 2.1 vCPU-minutes."]}}